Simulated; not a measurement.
{"formula": "ZnTe", "space_group": "F-43m", "property": "the optical frequencies, with the atoms that move in each", "method": {"name": "lattice dynamics at Γ, starting from the crystal as relaxed in RPBE", "program": "our DFT code", "run_in": "RPBE", "as_run": ["Our DFT code calculated the vibrations at Γ by perturbation theory in RPBE, for the relaxed crystal."], "in_general": "The harmonic frequencies at the zone centre of the primitive cell are calculated in the ground state's own method and magnetic order, for a metal or an insulator. They leave out the longitudinal shift, anharmonicity and the rest of the zone, so they can't show that a crystal is stable. Against 15 or more crystals' measurements, r²SCAN's and HSE06's highest frequency was typically 2 or 3% off, more if soft. Our DFT code gives the force constants, or VASP the forces on displaced atoms, from which our own scripts take them. The scripts impose the crystal's symmetry and the acoustic sum rule, and find the modes."}, "notes": ["Our DFT code calculated the vibrations at Γ by perturbation theory in RPBE, for the relaxed crystal."], "structure": {"cell": {"a": 6.266}, "sites": [["Zn", "4a", 0, 0, 0], ["Te", "4c", 0.25, 0.25, 0.25]], "relaxed_in": "RPBE", "starting_structure": "a measured one from the Crystallography Open Database"}, "values": {"lowest_optical_vibration_at_Γ_in_cm⁻¹": 158, "highest_vibration_at_Γ_without_the_longitudinal_shift_in_cm⁻¹": 158}, "notes_on_the_results": {"notes": ["Optical vibrations at Γ in cm⁻¹: 158 (×3). Its kinetic energy is 66% Zn and 34% Te. In a polar crystal these are the transverse frequencies.", "Each element's frequency in cm⁻¹, if one of its atoms moved in every primitive cell, all in step, with the other atoms held, as a root mean square over sites and directions: Zn 129 and Te 92. The root mean square of all the frequencies at Γ, with the three acoustic ones as zero, is 112 cm⁻¹."]}, "run_times": {"this_calculation": ["Our DFT code, RPBE DFPT Γ-point phonons with their ground state (2 atoms, 7×7×7 k-mesh): 4 s on 4 vCPUs (Intel Xeon)."]}}